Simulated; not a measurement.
{"formula": "BaZnAsF", "space_group": "P4/nmm", "property": "infrared spectrum", "method": {"name": "r²SCAN, from the harmonic vibrations at Γ and the Born charges", "program": "dft", "known_error": "In our tests of r²SCAN on 200 measured infrared and Raman lines of 41 crystals, half of the frequencies were within 1.6% and nine in ten within 7%, soft ones worst, but no intensity was compared with a measurement."}, "notes": ["By symmetry, the optical modes are 2A1g + 2B1g + 4Eg, seen in Raman spectra alone; and 3A2u + 3Eu, seen in infrared spectra alone.", "The lines are at their harmonic, transverse frequencies. Stability away from Γ wasn't calculated. Only some are described one by one, mostly the strongest. Intensities are areas, averaged over directions and for a mole of the formula as it's written. A relative one has the largest as 100. Brackets give the direction of the field that is absorbed. Only the main shares of the kinetic energy are given. A line with no motion named may still stretch bonds."], "structure": {"origin_choice": 2, "cell": {"a": 4.234, "c": 9.565}, "sites": [["Ba", "2c", 0.25, 0.25, 0.3366], ["Zn", "2a", 0.75, 0.25, 0], ["As", "2c", 0.25, 0.25, 0.8455], ["F", "2b", 0.75, 0.25, 0.5]], "relaxed_in": "r²SCAN", "starting_structure": "a calculated one from the Materials Project"}, "values": {"infrared_active_lines": 6, "strongest_line_cm-1": 142, "its_intensity_km_per_mol": 518, "total_intensity_km_per_mol": 1289, "highest_polar_longitudinal_frequency_cm-1": 353, "lines": [{"frequency_cm-1": 68, "symmetry": "Eu (⊥ c)", "relative_intensity": 0, "raman_active": false, "kinetic_energy": "Zn 40%, Ba 40%"}, {"frequency_cm-1": 82, "symmetry": "A2u (∥ c)", "relative_intensity": 10, "raman_active": false, "kinetic_energy": "Ba 47%, As 34%, Zn 18%"}, {"frequency_cm-1": 142, "symmetry": "Eu (⊥ c)", "relative_intensity": 100, "raman_active": false, "kinetic_energy": "As 60%, Zn 37%", "motion": "stretches Zn–As"}, {"frequency_cm-1": 204, "symmetry": "Eu (⊥ c)", "relative_intensity": 54, "raman_active": false, "kinetic_energy": "F 88%", "motion": "stretches Ba–F"}, {"frequency_cm-1": 206, "symmetry": "A2u (∥ c)", "relative_intensity": 33, "raman_active": false, "kinetic_energy": "Zn 52%, As 29%, F 19%", "motion": "stretches Zn–As"}, {"frequency_cm-1": 277, "symmetry": "A2u (∥ c)", "relative_intensity": 51, "raman_active": false, "kinetic_energy": "F 73%", "motion": "stretches Ba–F"}], "all_absorbing_lines_cm-1": [68, 82, 142, 204, 206, 277], "their_relative_intensities": [1, 10, 100, 54, 33, 51]}, "ground_state": {"method": "r²SCAN", "program": "dft", "energy_above_hull_meV_per_atom": 0, "magnetic_order": "none"}, "notes_on_the_results": {"notes": ["The Born charges, as means over directions and each element's atoms, are 3.01 for Ba, 1.70 for Zn, −2.87 for As and −1.84 for F.", "The remaining notes are on the crystal's structure and ground state.", "At its size, the gap in r²SCAN is typically 20 to 40% too narrow, by our tests, and can be under half the real one."]}, "run_times": {"this_property": ["r²SCAN DFPT Γ-point phonons, permittivity and Born charges with their ground state (8 atoms, 256 k-points, 1,024-point k-mesh for the field's response in a reduced basis): 3.3 min on 16 vCPUs (Intel Xeon)."]}}